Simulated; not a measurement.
{"formula": "MgSb", "space_group": "Pnma", "property": "band gap", "method": {"name": "HSE06, without phonons or spin–orbit coupling, but for the values that name the coupling", "program": "dft", "known_error": "In our tests HSE06 closed several narrow gaps, of up to 0.3 eV, and an optical one of 0.75 eV. A zero can also be false where the real crystal has a lower symmetry."}, "caution": "The crystal's structure or ground state is in some doubt; see the notes after the results.", "values": {"band_gap_eV": 0.0, "band_gap_with_spin_orbit_eV": 0.0}, "structure": {"cell": {"a": 6.343, "b": 4.448, "c": 7.824}, "sites": [["Mg", "4c", 0.1779, 0.25, 0.1038], ["Sb", "4c", 0.0909, 0.25, 0.7484]], "relaxed_in": "r²SCAN+rVV10", "starting_structure": "a calculated one from the Alexandria database"}, "ground_state": {"method": "r²SCAN+rVV10", "program": "dft", "energy_above_hull_meV_per_atom": 96, "band_gap_eV": 0.0, "band_gap_with_spin_orbit_eV": 0.0, "magnetic_order": "none"}, "notes_on_the_results": {"notes": ["When HSE06 is made self-consistent with spin–orbit coupling, there is still no gap.", "The remaining notes are on the crystal's structure and ground state.", "Another structure of this formula, one built by analogy with a form of ZnSb, in space group Pbca, lies 52 meV per atom below the crystal."]}, "run_times": {"this_property": ["HSE06 single point with band energies (8 atoms, 90 k-points, bands at 8 k-points): 33 s on 16 vCPUs (Intel Xeon).", "r²SCAN+SOC single point with band energies (8 atoms, 120 k-points, with a search for the band edges over many further k-points): 4 s on 16 vCPUs (AMD EPYC).", "HSE06+SOC single point with band energies (8 atoms, 90 k-points, bands at 2 k-points): 2.3 min on 32 vCPUs (Intel Xeon).", "r²SCAN single point, 2 runs (8 atoms): 9 s (54 k-points) and 24 s (420 k-points) on 4 vCPUs (Intel Xeon).", "r²SCAN single point with band energies (8 atoms, 200 k-points, bands at 198 k-points): 7 s on 16 vCPUs (Intel Xeon).", "Together these used 88 vCPU-minutes."]}}